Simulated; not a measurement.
{"formula": "C6H4BrHgNO2", "space_group": "C2/c", "property": "relaxed structure and formation energy", "method": {"name": "r²SCAN+rVV10", "program": "dft", "known_error": "On molecular and organic crystals with hydrogen in our tests, none with a Hubbard U, it put 14 formation energies 0.1 eV per atom below their measured enthalpies, and made volumes 5% too small, on average. Its competing phases and elements may have used any of our builds. Put on one zero, their energies agreed within 0.13 meV per atom in nine of ten, but about one magnetic run in fifty ended in another state."}, "notes": ["The values with spin–orbit coupling rest on a further run, with no atom moved. All the others leave it out.", "The hull is built from a list of measured and predicted phases of these elements, in the same method. Most of those were relaxed by a learned potential and then loosely by DFT, which in a few left the potential's cell as it was.", "The formation energy leaves out zero-point energy, which matters with so much hydrogen.", "An organic compound can lie far above the hull and still keep, since its bonds change only over high barriers.", "The groups are judged by their atoms' distances, and leave out bonds to metals.", "A label such as H1 counts that element's sites, in the structure's order.", "Our list of phases has no other structure of this formula, so none was compared.", "The gap in r²SCAN+rVV10 is typically 20 to 30% too narrow, by our tests."], "values": {"formation_energy_eV_per_atom": -0.279, "energy_above_hull_meV_per_atom": 246, "cohesive_energy_eV_per_atom": 4.83, "band_gap_eV": 2.98, "gap_is_direct": false, "least_direct_gap_eV": 3.01, "density_g_per_cm3": 3.65, "volume_Å3_per_atom": 12.21, "magnetic_order": "none", "formation_energy_with_spin_orbit_eV_per_atom": -0.278, "band_gap_with_spin_orbit_eV": 2.96, "least_direct_gap_with_spin_orbit_eV": 2.98, "covalent_groups_of_non_metals_per_formula_unit": {"C6H4NO2": 1}, "dimensions_of_bonding": 2, "is_polar": false, "nearest_neighbours_Å": {"H–C": 1.08, "C–O": 1.25, "N–C": 1.34, "C–C": 1.38, "N–Hg": 2.26, "Hg–Br": 2.65}, "neighbours": {"N": "2 C at 1.34 Å (120° apart) and 1 Hg at 2.26 Å", "H1, H2, H3 and H4": "1 C at 1.08 to 1.09 Å", "Hg": "1 N at 2.26 Å, 2 O at 2.35 and 2.51 Å and 2 Br at 2.65 and 2.72 Å", "C1 and C5": "1 H at 1.08 Å and 2 C at 1.38 to 1.39 Å (C–C–C 119°)", "C2 and C3": "1 H at 1.08 to 1.09 Å, 1 N at 1.34 Å and 1 C at 1.38 to 1.39 Å (N–C–C 121 to 122°)", "C4": "3 C (2 at 1.39 and 1 at 1.49 Å)", "C6": "2 O at 1.25 and 1.27 Å (124° apart) and 1 C at 1.49 Å", "O1 and O2": "1 C at 1.25 to 1.27 Å and 1 Hg at 2.35 to 2.51 Å (C–O–Hg 87 to 94°)", "Br": "2 Hg at 2.65 and 2.72 Å (106° apart)"}, "shortest_distances_of_other_pairs_Å": {"Hg–C": 2.75}, "lowest_mixture_of_other_formulas": [{"formula": "NH4HCO3", "space_group": "Pccn", "share_of_atoms": 0.4, "formation_energy_eV_per_atom": -0.965, "structure_is_from": "the Materials Project"}, {"formula": "C", "share_of_atoms": 0.347}, {"formula": "HgBr", "space_group": "I4/mmm", "share_of_atoms": 0.107, "formation_energy_eV_per_atom": -0.492, "structure_is_from": "the Materials Project"}, {"formula": "NH4Br", "space_group": "P-43m", "share_of_atoms": 0.08, "formation_energy_eV_per_atom": -0.6, "structure_is_from": "the Materials Project"}, {"formula": "C3H3O3N3", "space_group": "C2/c", "share_of_atoms": 0.053, "formation_energy_eV_per_atom": -0.711, "structure_is_from": "the Materials Project"}, {"formula": "Hg", "share_of_atoms": 0.013}], "energy_above_that_mixture_meV_per_atom": 246}, "measured": ["Measured at an unlisted temperature: a = 14.202 Å, b = 7.210 Å, c = 15.368 Å and β = 103.95° (Popović et al., Acta Crystallographica C, 2003; COD 2013235). The relaxed volume is 4.0% smaller. In the measured cell, the relaxed fractional coordinates put every atom but H within 0.26 Å of its measured place, and every H within 0.31 Å. A measured place of H is often rough, above all where it was found with X-rays, which hardly see H and put it too near the atom that it is bonded to.", "Measured: volume 12.73 Å³/atom (293 K, diffraction)."], "structure": {"cell": {"a": 14.211, "b": 7.088, "c": 14.969, "beta": 103.6}, "sites": [["N", "8f", 0.0866, 0.2293, 0.0769], ["H", "8f", 0.029, 0.1802, 0.6442], ["H", "8f", 0.0339, 0.3432, 0.183], ["H", "8f", 0.1307, 0.123, 0.9653], ["H", "8f", 0.1631, 0.3252, 0.5822], ["Hg", "8f", 0.2356, 0.177, 0.1681], ["C", "8f", 0.0185, 0.2166, 0.5722], ["C", "8f", 0.0164, 0.3057, 0.1106], ["C", "8f", 0.0704, 0.1852, 0.9875], ["C", "8f", 0.0747, 0.342, 0.4453], ["C", "8f", 0.0924, 0.2958, 0.5382], ["C", "8f", 0.1487, 0.4449, 0.4076], ["O", "8f", 0.1289, 0.4807, 0.322], ["O", "8f", 0.2244, 0.4992, 0.4628], ["Br", "8f", 0.1635, 0.0066, 0.7969]], "relaxed_in": "r²SCAN+rVV10", "before_relaxation": {"source": "a measured one from the Crystallography Open Database", "space_group": "C2/c", "cell": {"a": 14.202, "b": 7.21, "c": 15.368, "beta": 103.95}, "sites": [["N", "8f", 0.0863, 0.2183, 0.0808], ["H", "8f", 0.0244, 0.2062, 0.6277], ["H", "8f", 0.0265, 0.3086, 0.1752], ["H", "8f", 0.1205, 0.1379, 0.97], ["H", "8f", 0.1502, 0.3285, 0.5706], ["Hg", "8f", 0.2317, 0.1461, 0.1729], ["C", "8f", 0.0156, 0.2279, 0.5666], ["C", "8f", 0.0155, 0.2897, 0.1137], ["C", "8f", 0.0706, 0.1881, 0.9922], ["C", "8f", 0.0742, 0.3369, 0.4409], ["C", "8f", 0.0902, 0.3023, 0.5324], ["C", "8f", 0.1481, 0.4335, 0.402], ["O", "8f", 0.1321, 0.4559, 0.3206], ["O", "8f", 0.2229, 0.4949, 0.4559], ["Br", "8f", 0.1688, 0.0403, 0.7966]]}}, "notes_on_the_results": {"notes": ["DFT reaches this structure both by itself and after a learned potential has taken the relaxation's first steps. No distortion of lower symmetry was looked for, except any that an order of spins or orbitals brings, so the crystal may be unstable against one.", "Through its 1 N, 2 O and 2 Br, Hg shares corners with 2 Hg (Hg–Br–Hg 106°). That count leaves out C.", "The strongest bonds, judged by their lengths, form layers, and the shortest contact between those is H–Br at 2.79 Å. Between atoms other than H it is C–C at 3.19 Å.", "The formation energy is relative to N₂ molecules, H₂ molecules, solid Hg, graphite, O₂ molecules and solid Br₂.", "The relaxed crystal is itself among the listed phases, and the Materials Project or the COD lists a sample in its space group.", "No moments survive from a start with parallel spins.", "The band gap is indirect, from the zone-boundary point k = (0, 0, 0.5) to Γ. At their nearest, the two edges' k-points lie 0.22 Å⁻¹ apart. The least direct gap lies at Γ. Here k is in the reciprocal axes of the conventional cell."]}, "run_times": {"relaxation_and_ground_state": ["The learned potential PET-MAD, first guess at the structure, which DFT may not use (60 atoms): 49 s on 4 vCPUs (AMD EPYC).", "r²SCAN+rVV10 single point, 3 runs (60 atoms, 15 k-points): from 10 s to 18 s (spin-polarised) on 16 vCPUs (AMD EPYC), summing to 46 s.", "r²SCAN+rVV10 relaxation, 4 runs (60 atoms): from 16 s (15 k-points, 4 steps) to 53 s (15 k-points, 16 steps) on 16 vCPUs (AMD EPYC), summing to 2.1 min.", "r²SCAN+rVV10 single point with band energies, 2 runs (60 atoms, 15 k-points): 16 s (bands at 21 k-points) and 28 s (bands at 51 k-points) on 16 vCPUs (AMD EPYC).", "r²SCAN+rVV10+SOC single point with band energies (60 atoms, 15 k-points, bands at 10 k-points): 31 s on 16 vCPUs (AMD EPYC).", "Together these used 69 vCPU-minutes."]}}